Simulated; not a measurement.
{"formula": "Ag3NbSe2S2", "space_group": "Cmm2", "property": "refractive index and optical absorption", "method": {"name": "r²SCAN+rVV10 by independent particles, moved to HSE06's gap, without excitons, local fields, phonons or spin–orbit coupling", "program": "dft", "known_error": "In our tests on 54 crystals with direct gaps over 1.2 eV, it missed the refractive index measured below the gap by 3% on average, while Abbe numbers were about a quarter too high, and absorption near the edge was often only half the measured."}, "notes": ["The onsets share the error of HSE06's gap. In our tests on nine compounds of Cu with an early transition metal, HSE06 was usually too wide, by 0.3 eV on average, and in two such oxides of Ag it was within 0.25.", "Coordinates of k are in the reciprocal axes of the conventional cell.", "The remaining notes are on the crystal's structure and ground state.", "r²SCAN+rVV10 puts Cu's and Ag's filled d levels too high, so such a compound's gap is typically 0.6 to 1.1 eV too narrow, and can close."], "values": {"refractive_index_at_long_wavelengths": 2.43, "electronic_permittivity": 5.91, "refractive_index_at_589_nm": 2.66, "refractive_index_at_589_nm_by_polarisation": {"along a": 2.68, "along b": 2.64, "along c": 2.65}, "birefringence_at_long_wavelengths": 0.018, "birefringence_at_589_nm": 0.037, "abbe_number": null, "onset_of_direct_absorption_at_1_per_μm_eV": 2.72, "onset_above_band_gap_eV": 0.44, "onset_of_direct_absorption_at_10_per_μm_eV": 2.94, "direct_absorption_at_589_nm_per_μm": 0, "efficiency_of_an_ideal_solar_cell_0.5_μm_thick_by_direct_absorption_percent": 6.9}, "structure": {"cell": {"a": 8.347, "b": 8.773, "c": 6.051}, "sites": [["Ag", "2a", 0, 0, 0], ["Ag", "4c", 0.25, 0.25, 0.4981], ["Nb", "2a", 0, 0, 0.4995], ["Se", "4d", 0.2452, 0, 0.7348], ["S", "4e", 0, 0.2163, 0.2748]], "relaxed_in": "r²SCAN+rVV10", "starting_structure": "a calculated one from the Open Quantum Materials Database"}, "ground_state": {"method": "r²SCAN+rVV10", "program": "dft", "energy_above_hull_meV_per_atom": 60, "magnetic_order": "none"}, "notes_on_the_results": {"notes": ["Every transition is moved up by 0.66 eV, which makes the least direct gap 2.69 eV, as in HSE06. The band gap in HSE06 is 2.28 eV, and without phonons nothing is absorbed between the two.", "The transition across r²SCAN+rVV10's least direct gap, at a point near k = (0, 1, 0.28), is forbidden or nearly so: its Kane energy 2|p|²/m is under 0.01 eV. The first transition at that point whose mean Kane energy is 1 eV or more lies 2.11 eV higher.", "The polarisations' onsets lie close together: their spread, from where one reaches 1 per μm to where all do, is 0.07 eV.", "Up to 10 eV, the mean ε₂, smoothed, has 6 peaks, of which the lowest in energy and the most prominent are 5.1 at 3.4 eV, 8.0 at 3.9 eV, 9.0 at 4.9 eV and 5.4 at 7.9 eV.", "The mean index rises by 0.2583 from 656 to 486 nm, for an Abbe number of 6.4, which doesn't count, since the crystal absorbs at or near those wavelengths.", "Sunlight (AM1.5G) offers 9.2 mA/cm² above the band gap of 2.28 eV, of which a film 500 nm thick on a mirror, with no reflection at its front, absorbs 3.8 by direct transitions. With only the radiative loss of a perfect absorber with that gap, a film's efficiency would be 6.9%. With so indirect a gap a real film also absorbs with a phonon's help, as silicon does, and could be far more efficient."]}, "run_times": {"this_property": ["HSE06 single point with band energies (8 atoms, 54 k-points, bands at 5 k-points): 26 s on 16 vCPUs (AMD EPYC).", "r²SCAN+rVV10 single point with independent-particle optics, 2 runs (8 atoms, 96 k-points): 32 s (1 k-point for the optics, 21 empty bands) and 4.3 min (45 empty bands) on 4 vCPUs (AMD EPYC).", "Together these used 26 vCPU-minutes."]}}